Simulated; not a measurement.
{"formula": "PdAg5", "space_group": "Immm", "property": "plasma frequency and Fermi velocity", "method": {"name": "r²SCAN", "program": "The DFT code and BoltzTraP2 26.3.1", "known_error": "In our tests on 28 metals, its plasma frequencies missed the measured ones by 13% in the median and were mostly too high, most of all in the magnets Fe and FeSn, at 1.7 and 2.6 times the measured."}, "notes": ["BoltzTraP2 interpolated the bands from 813 irreducible k-points. The sums over the Fermi surface are at 300 K, without spin–orbit coupling. The plasma frequency is Drude's, unscreened. All electrons are taken to have one mean free path λ, which isn't calculated. Correlations that make electrons heavier are left out."], "values": {"plasma_frequency_eV": 7.53, "rms_fermi_velocity_1e5_m_per_s": 12.0, "resistivity_times_mean_free_path_1e-16_ohm_m2": 10.5, "lowest_plasma_frequency_eV": 7.26, "highest_plasma_frequency_eV": 7.92, "resistivity_times_mean_free_path_along_best_axis_1e-16_ohm_m2": 9.55, "resistivity_times_mean_free_path_along_worst_axis_1e-16_ohm_m2": 11.2}, "structure": {"cell": {"a": 4.625, "b": 5.536, "c": 8.043}, "sites": [["Pd", "2a", 0, 0, 0], ["Ag", "2d", 0.5, 0, 0.5], ["Ag", "8l", 0, 0.2518, 0.3336]], "relaxed_in": "r²SCAN", "starting_structure": "a calculated one from the Alexandria database"}, "ground_state": {"method": "r²SCAN", "program": "dft", "energy_above_hull_meV_per_atom": 80, "magnetic_order": "none"}, "notes_on_the_results": {"notes": ["The plasma frequency is 7.92 eV along b, 7.41 along c and 7.26 along a, with a root mean square of 7.53. On their own k-mesh, these sums have 0.26 states per eV and atom at the Fermi level.", "The resistivity times λ is 9.55 × 10⁻¹⁶ Ω m² along b, 10.7 along c and 11.2 along a, with a harmonic mean of 10.5.", "The remaining notes are on the crystal's structure and ground state.", "The crystal lies 80 meV per atom above another structure of this formula, one from Alexandria in space group Cmmm."]}, "run_times": {"this_property": ["r²SCAN single point with band energies (6 atoms, 576 k-points, bands at 120 k-points): 11 s on 4 vCPUs (AMD EPYC).", "r²SCAN single point with band energies, 4 runs (6 atoms, 576 k-points): from 6 s to 15 s (both of those: bands at 320 k-points) on 16 vCPUs, summing to 45 s.", "BoltzTraP2, band interpolation and Boltzmann transport, 3 runs (6 atoms, 3 bands): from 8 s (120 irreducible k-points) to 9 s (813 irreducible k-points) on 4 vCPUs (Intel Xeon), summing to 26 s.", "Together these used 14 vCPU-minutes."]}}